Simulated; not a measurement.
{"material": "Y₅Ge₃ on GaN(000-1)", "family": "contacts to nitride semiconductors", "design": {"semiconductor": "GaN", "face": "(000-1)", "contact": "Y5Ge3"}, "name": "Y₅Ge₃ on GaN(000-1)", "semiconductor": "GaN", "semiconductor_face": "(000-1)", "contact": "Y5Ge3", "contact_structure": "Mn₅Si₃ type", "contact_space_group": "P6_3/mcm", "spin": "none, so any magnetic order is left out", "terminating_element": null, "segregated_element": null, "method": "Periodic cells of alternating semiconductor and contact, each with two interfaces and its own orientation of the contact, which takes the strain. The learned potential PET-MAD chose each cell's endings and arrangement. Our DFT code then relaxed all but the semiconductor's middle in r²SCAN (PAW, 480 eV). A barrier joins r²SCAN's Fermi level to the bulk's HSE06 band edges through the electrostatic potential in that middle, with spin–orbit coupling in the valence edge. It is the named face's, and the interface energy is the mean of that face's and the opposite one's. The interface energy is against the bulk semiconductor and the strained contact, whose strain energy is the learned potential's, at the chemical potentials given, which are in the middle of any range that is left free, and against the pure element for any added atoms. That with no reservoir has each cell at the potentials that favour it least, of those that the two crystals allow. A relaxation has settled once its forces are under 0.12 eV/Å and the next step promises under 0.03 eV, or once they are under 0.35 eV/Å and two steps have gained under 0.03 eV.", "check_against_measurements": {"summary": "This method failed its comparison with measurements on such contacts. Against published electron barriers of 13 contacts on GaN and AlN, it was 1.16 eV off (root mean square), though studies of n-type and p-type layers differ by more than that among themselves. Within one study, the difference between two contacts was 1.00 eV off, which is worse than the 0.42 eV of predicting none. AlGaN₂, BN, most compounds and interface energies are unchecked. That comparison came before the search was made to favour stoichiometric faces, and a rerun of most of its cases was still worse than predicting none. The calculated gaps of GaN and AlN are 3.15 and 5.61 eV, against a measured 3.43 (Liu et al., MRS Proceedings) and 6.02 (Physical Review B 82, 075208, 2010). So these values are this method's, and aren't known to be a real contact's.", "properties": {}}, "notes": ["on this polar face the barrier is rough, as the potential's slope in the semiconductor's middle is followed in a straight line to the face", "every interface is clean and at 0 K; the search lets the outer 3 to 4 Å of each crystal mix, which for a reactive metal can take up most or all of the contact, as that may be only 11 Å thick", "the search is short and can miss the lowest arrangement, and the barriers have no image lowering or band bending", "the k-mesh is shifted to leave out the zone's centre, so states at a band's very edge aren't sampled; a negative barrier means that the Fermi level lies in the band, and its size is rough", "VASP supplied the band edges' small steps from the k-mesh to the true extrema, and the spin–orbit shift", "in choosing the cells, any more or less N than a stoichiometric face has was priced at whichever end of the semiconductor's range of chemical potentials favours it least", "the search could add or remove outer atoms, so the element that meets the contact needn't be the one that usually ends this face"], "caution": "Some of these results are doubtful; see the notes after them.", "electron_barrier_eV": 1.36, "hole_barrier_eV": 1.79, "hse06_band_gap_eV": 3.15, "interface_energy_J_per_m2": 0.6, "interface_energy_with_no_reservoir_J_per_m2": 1.3, "values_are": "means over the cells", "cells_without_a_result": 0, "barrier_standard_error_eV": 0.27, "barrier_standard_error_is": "from the 0.27 eV by which such a contact's cells usually scatter", "chemical_potentials_against_the_elements_eV": {"Ga": -0.65, "N": -0.65, "Y": -0.76, "Ge": -1.27}, "cells": [{"contact_face": "(0001)", "contact_strains_percent": [-0.7, -0.7], "area_angstrom2": 61.6, "formula": "Ga56Ge15N62Y27", "electron_barrier_eV": 1.36, "hole_barrier_eV": 1.79, "interface_energy_J_per_m2": 0.6, "rough_electron_barrier_at_the_opposite_face_eV": 0.82, "depth_of_the_deepest_atom_whose_bonding_differs_from_the_bulks_angstrom": 5.2, "k_mesh": [4, 4, 1], "largest_force_eV_per_angstrom": 0.049, "relaxation_settled": true, "thickest_mixed_layer_angstrom": 2.4, "contact_atoms": 42, "contact_atoms_over_3.6_angstrom_from_the_semiconductors": 25, "structure_from_the_learned_potential": {"lattice_angstrom": [[6.377, 5.523, 0.0], [-7.971, 2.761, 0.0], [3.461, 0.11, 40.194]], "species": ["Y", "Y", "Ge", "Y", "Ge", "Y", "Ge", "Y", "N", "Y", "N", "Y", "N", "Y", "Y", "N", "Ga", "N", "Ga", "N", "N", "Ga", "N", "N", "Ga", "N", "Ga", "N", "Ga", "Ga", "Ga", "Ga", "Ga", "Ga", "Ga", "Ga", "Ga", "N", "N", "N", "N", "N", "N", "N", "Ga", "Ga", "Ga", "Ga", "Ga", "Ga", "Ga", "N", "N", "N", "N", "N", "N", "N", "Ga", "Ga", "Ga", "Ga", "Ga", "Ga", "Ga", "N", "N", "N", "N", "N", "N", "N", "Ga", "Ga", "Ga", "Ga", "Ga", "Ga", "Ga", "N", "N", "N", "N", "N", "N", "N", "Ga", "Ga", "Ga", "Ga", "Ga", "Ga", "Ga", "N", "N", "N", "N", "N", "N", "N", "Ga", "Ga", "Ga", "Ga", "Ga", "Ga", "Ga", "N", "N", "N", "N", "N", "N", "N", "Ga", "Ga", "Ga", "Ga", "Ga", "Ga", "Ga", "N", "N", "N", "N", "N", "N", "N", "Y", "Y", "Y", "N", "N", "Ge", "Y", "Ge", "Ge", "Y", "Y", "Y", "Ge", "Ge", "Ge", "Y", "Y", "Y", "Y", "Y", "Ge", "Y", "Ge", "Ge", "Y", "Y", "Y", "Y", "Y", "Ge", "Ge", "Ge"], "cartesian_positions_angstrom": [[3.535, 4.77, -14.875], [-1.23, 3.876, -14.787], [-3.143, 1.83, -13.646], [-4.436, 4.215, -13.686], [-2.107, 6.484, -13.492], [0.752, 6.021, -13.112], [1.663, 3.213, -13.108], [-0.428, 1.186, -12.951], [-0.135, 3.718, -12.848], [4.198, 4.21, -10.99], [-1.015, 0.698, -10.883], [-3.416, 1.842, -10.696], [0.822, 6.024, -10.861], [-0.887, 4.438, -10.783], [-6.938, 2.334, -10.448], [-2.022, 6.183, -10.009], [-1.394, 0.907, -8.905], [3.17, 5.458, -9.209], [1.303, 6.051, -8.877], [-1.839, 2.871, -9.137], [-4.978, 2.758, -9.208], [-1.782, 6.301, -8.11], [-7.969, 2.783, -7.756], [-0.063, 5.408, -7.646], [-3.44, 3.523, -8.0], [1.517, 2.758, -7.495], [3.085, 4.063, -7.632], [-3.367, 5.46, -7.452], [-6.097, 3.594, -7.732], [-0.408, 3.384, -7.628], [-4.741, 2.773, -5.614], [-3.206, 5.476, -5.475], [-1.582, 2.781, -5.55], [0.045, 5.555, -5.559], [-0.055, 0.017, -5.564], [1.583, 2.756, -5.449], [3.178, 5.457, -5.604], [-6.413, 3.657, -4.901], [3.19, 3.621, -4.813], [-3.171, 3.665, -4.836], [-1.59, 6.45, -4.963], [-1.62, 0.916, -4.914], [0.031, 3.736, -4.843], [1.616, 6.457, -4.915], [-6.377, 3.682, -2.917], [3.188, 3.682, -2.917], [-3.188, 3.682, -2.917], [-1.594, 6.443, -2.917], [-1.594, 0.92, -2.917], [0.0, 3.682, -2.917], [1.594, 6.443, -2.917], [-4.783, 2.761, -2.277], [-3.188, 5.522, -2.277], [-1.594, 2.761, -2.277], [0.0, 5.522, -2.277], [0.0, 0.0, -2.277], [1.594, 2.761, -2.277], [3.188, 5.522, -2.277], [-4.783, 2.761, -0.32], [-3.188, 5.522, -0.32], [-1.594, 2.761, -0.32], [0.0, 5.522, -0.32], [0.0, 0.0, -0.32], [1.594, 2.761, -0.32], [3.188, 5.522, -0.32], [-6.377, 3.682, 0.32], [3.188, 3.682, 0.32], [-3.188, 3.682, 0.32], [-1.594, 6.443, 0.32], [-1.594, 0.92, 0.32], [0.0, 3.682, 0.32], [1.594, 6.443, 0.32], [-6.377, 3.682, 2.277], [3.188, 3.682, 2.277], [-3.188, 3.682, 2.277], [-1.594, 6.443, 2.277], [-1.594, 0.92, 2.277], [0.0, 3.682, 2.277], [1.594, 6.443, 2.277], [-4.783, 2.761, 2.917], [-3.188, 5.522, 2.917], [-1.594, 2.761, 2.917], [0.0, 5.522, 2.917], [0.0, 0.0, 2.917], [1.594, 2.761, 2.917], [3.188, 5.522, 2.917], [-4.786, 2.77, 4.87], [-3.182, 5.525, 4.866], [-1.595, 2.758, 4.865], [-0.003, 5.529, 4.871], [-0.001, 0.007, 4.867], [1.589, 2.76, 4.866], [3.2, 5.523, 4.872], [-6.385, 3.684, 5.522], [3.188, 3.671, 5.496], [-3.184, 3.685, 5.506], [-1.599, 6.457, 5.516], [-1.585, 0.926, 5.526], [-0.007, 3.681, 5.502], [1.601, 6.447, 5.486], [3.183, 3.649, 7.437], [-3.173, 3.683, 7.453], [1.612, 6.448, 7.424], [-0.027, 3.682, 7.448], [-1.596, 6.489, 7.472], [-1.562, 0.925, 7.492], [-6.412, 3.685, 7.48], [0.005, 5.536, 8.023], [3.203, 5.493, 8.022], [-3.177, 5.519, 8.103], [1.57, 2.774, 8.099], [-4.785, 2.779, 8.053], [-1.609, 2.766, 8.151], [-7.97, 2.772, 8.213], [0.059, 5.555, 9.933], [3.238, 5.425, 9.929], [-3.107, 5.559, 10.031], [1.483, 2.827, 10.042], [-4.825, 2.755, 9.963], [-1.599, 2.761, 10.136], [-0.012, 0.024, 10.299], [1.663, 6.441, 10.542], [-0.054, 3.766, 10.749], [3.194, 3.627, 10.719], [-1.52, 6.401, 10.758], [-1.693, 0.916, 10.791], [-6.321, 3.741, 10.795], [-3.252, 3.675, 10.873], [-0.886, 5.149, 12.614], [-4.819, 4.698, 12.213], [2.912, 6.796, 12.368], [1.024, 5.91, 13.566], [-1.919, 6.522, 14.229], [5.052, 5.414, 14.422], [0.016, 7.458, 14.853], [2.565, 1.977, 15.091], [-3.368, 2.974, 14.805], [2.16, 4.869, 15.074], [-2.677, 5.513, 16.021], [-0.385, 2.248, 16.202], [0.075, 5.239, 17.174], [-5.86, 4.074, 17.449], [4.438, 5.41, 17.069], [2.473, 7.468, 17.559], [-1.142, 7.656, 18.632], [2.401, 3.918, 18.577], [-4.525, 3.744, 20.498], [-1.014, 4.366, 20.054], [-3.189, 6.325, 20.529], [4.209, 6.552, 20.581], [0.59, 1.938, 20.484], [1.311, 6.382, 20.251], [2.106, 4.039, 21.994], [-0.862, 7.572, 21.985], [-0.607, 2.359, 23.58], [-2.954, 5.094, 23.514], [2.255, 7.259, 23.858], [-5.7, 4.177, 23.605], [4.424, 5.284, 23.66], [-0.058, 5.223, 23.675]]}, "structure_relaxed_in_r2scan": {"lattice_angstrom": [[6.377, 5.523, 0.0], [-7.971, 2.761, 0.0], [3.425, 0.123, 40.177]], "species": ["Y", "Y", "Ge", "Y", "Ge", "Y", "Ge", "Y", "N", "Y", "N", "Y", "N", "Y", "Y", "N", "Ga", "N", "Ga", "N", "N", "Ga", "N", "N", "Ga", "N", "Ga", "N", "Ga", "Ga", "Ga", "Ga", "Ga", "Ga", "Ga", "Ga", "Ga", "N", "N", "N", "N", "N", "N", "N", "Ga", "Ga", "Ga", "Ga", "Ga", "Ga", "Ga", "N", "N", "N", "N", "N", "N", "N", "Ga", "Ga", "Ga", "Ga", "Ga", "Ga", "Ga", "N", "N", "N", "N", "N", "N", "N", "Ga", "Ga", "Ga", "Ga", "Ga", "Ga", "Ga", "N", "N", "N", "N", "N", "N", "N", "Ga", "Ga", "Ga", "Ga", "Ga", "Ga", "Ga", "N", "N", "N", "N", "N", "N", "N", "Ga", "Ga", "Ga", "Ga", "Ga", "Ga", "Ga", "N", "N", "N", "N", "N", "N", "N", "Ga", "Ga", "Ga", "Ga", "Ga", "Ga", "Ga", "N", "N", "N", "N", "N", "N", "N", "Y", "Y", "Y", "N", "N", "Ge", "Y", "Ge", "Ge", "Y", "Y", "Y", "Ge", "Ge", "Ge", "Y", "Y", "Y", "Y", "Y", "Ge", "Y", "Ge", "Ge", "Y", "Y", "Y", "Y", "Y", "Ge", "Ge", "Ge"], "cartesian_positions_angstrom": [[3.617, 4.79, -14.842], [-1.204, 3.877, -14.753], [-3.049, 1.854, -13.604], [-4.443, 4.181, -13.69], [-2.027, 6.493, -13.434], [0.806, 6.04, -13.127], [1.746, 3.274, -13.119], [-0.285, 1.224, -12.935], [-0.054, 3.745, -12.858], [4.276, 4.236, -11.028], [-0.927, 0.734, -10.841], [-3.371, 1.805, -10.706], [0.886, 6.016, -10.823], [-0.864, 4.452, -10.82], [-6.879, 2.322, -10.439], [-1.994, 6.172, -9.998], [-1.343, 0.908, -8.897], [3.236, 5.425, -9.196], [1.356, 6.028, -8.866], [-1.799, 2.91, -9.106], [-4.902, 2.789, -9.176], [-1.745, 6.316, -8.116], [-7.919, 2.777, -7.72], [-0.037, 5.41, -7.63], [-3.394, 3.627, -8.135], [1.534, 2.766, -7.509], [3.108, 4.071, -7.651], [-3.346, 5.48, -7.446], [-6.053, 3.598, -7.71], [-0.39, 3.403, -7.632], [-4.773, 2.789, -5.59], [-3.205, 5.48, -5.472], [-1.569, 2.778, -5.552], [0.045, 5.556, -5.558], [-0.055, 0.019, -5.575], [1.582, 2.768, -5.451], [3.177, 5.472, -5.599], [-6.431, 3.676, -4.876], [3.192, 3.626, -4.812], [-3.174, 3.661, -4.85], [-1.589, 6.453, -4.957], [-1.618, 0.918, -4.907], [0.034, 3.741, -4.833], [1.612, 6.468, -4.912], [-6.377, 3.682, -2.917], [3.188, 3.682, -2.917], [-3.188, 3.682, -2.917], [-1.594, 6.443, -2.917], [-1.594, 0.92, -2.917], [0.0, 3.682, -2.917], [1.594, 6.443, -2.917], [-4.783, 2.761, -2.277], [-3.188, 5.522, -2.277], [-1.594, 2.761, -2.277], [0.0, 5.522, -2.277], [0.0, 0.0, -2.277], [1.594, 2.761, -2.277], [3.188, 5.522, -2.277], [-4.783, 2.761, -0.32], [-3.188, 5.522, -0.32], [-1.594, 2.761, -0.32], [0.0, 5.522, -0.32], [0.0, 0.0, -0.32], [1.594, 2.761, -0.32], [3.188, 5.522, -0.32], [-6.377, 3.682, 0.32], [3.188, 3.682, 0.32], [-3.188, 3.682, 0.32], [-1.594, 6.443, 0.32], [-1.594, 0.92, 0.32], [0.0, 3.682, 0.32], [1.594, 6.443, 0.32], [-6.377, 3.682, 2.277], [3.188, 3.682, 2.277], [-3.188, 3.682, 2.277], [-1.594, 6.443, 2.277], [-1.594, 0.92, 2.277], [0.0, 3.682, 2.277], [1.594, 6.443, 2.277], [-4.783, 2.761, 2.917], [-3.188, 5.522, 2.917], [-1.594, 2.761, 2.917], [0.0, 5.522, 2.917], [0.0, 0.0, 2.917], [1.594, 2.761, 2.917], [3.188, 5.522, 2.917], [-4.785, 2.768, 4.874], [-3.182, 5.522, 4.869], [-1.594, 2.755, 4.869], [-0.004, 5.525, 4.876], [-0.001, 0.004, 4.871], [1.588, 2.756, 4.87], [3.199, 5.52, 4.877], [-6.384, 3.682, 5.519], [3.188, 3.668, 5.493], [-3.183, 3.682, 5.504], [-1.598, 6.453, 5.515], [-1.585, 0.923, 5.524], [-0.006, 3.68, 5.502], [1.6, 6.445, 5.485], [3.184, 3.646, 7.439], [-3.172, 3.68, 7.456], [1.611, 6.444, 7.43], [-0.026, 3.678, 7.455], [-1.593, 6.483, 7.478], [-1.56, 0.92, 7.496], [-6.41, 3.68, 7.485], [0.007, 5.53, 8.026], [3.205, 5.49, 8.017], [-3.177, 5.516, 8.1], [1.573, 2.77, 8.098], [-4.782, 2.776, 8.049], [-1.608, 2.762, 8.146], [-7.967, 2.766, 8.208], [0.06, 5.548, 9.948], [3.237, 5.42, 9.928], [-3.111, 5.554, 10.038], [1.48, 2.819, 10.048], [-4.822, 2.748, 9.97], [-1.601, 2.752, 10.146], [-0.009, 0.014, 10.307], [1.667, 6.434, 10.54], [-0.056, 3.757, 10.75], [3.189, 3.627, 10.723], [-1.518, 6.396, 10.756], [-1.686, 0.903, 10.778], [-6.324, 3.734, 10.793], [-3.252, 3.673, 10.869], [-0.9, 5.136, 12.631], [-4.829, 4.695, 12.216], [2.911, 6.764, 12.379], [1.014, 5.878, 13.544], [-1.941, 6.501, 14.214], [5.06, 5.412, 14.41], [-0.01, 7.434, 14.847], [2.62, 1.927, 15.095], [-3.344, 2.971, 14.756], [2.151, 4.867, 15.077], [-2.699, 5.501, 16.026], [-0.435, 2.218, 16.2], [0.056, 5.235, 17.133], [-5.887, 4.091, 17.449], [4.42, 5.4, 17.058], [2.466, 7.498, 17.51], [-1.149, 7.654, 18.616], [2.364, 3.935, 18.572], [-4.518, 3.772, 20.462], [-1.052, 4.357, 20.007], [-3.187, 6.345, 20.504], [4.207, 6.566, 20.558], [0.59, 1.954, 20.493], [1.289, 6.37, 20.242], [2.116, 4.057, 21.994], [-0.847, 7.558, 21.973], [-0.576, 2.36, 23.578], [-2.957, 5.115, 23.53], [2.3, 7.286, 23.843], [-5.705, 4.188, 23.582], [4.444, 5.292, 23.627], [-0.052, 5.269, 23.685]]}}], "notes_on_the_results": {"notes": ["in cell 1 one or more of the contact's atoms have at least four N neighbours, as in their nitride, which the mixed layer's thickness can miss; the barrier is that of this reacted interface", "in cell 1 the two interfaces together hold much more N than the semiconductor's formula gives, as the search could add and remove atoms; a real contact with less N to draw on could have another barrier", "in its cell the two crystals have mixed, so the interface isn't abrupt: the barrier there is that of the mixed layer found, and not of the contact's own crystal and face, and the interface energy includes the heat of that reaction, as far as this thin cell and short search let it go", "the search could add or remove atoms at the chemical potentials given, as if from a reservoir, and the interface energy includes what that gained; had the two crystals been their only source, with pure elements left over, the same cells would give 1.30 J/m², or less if those elements reacted in turn"]}, "run_times": ["structure search with the learned potential PET-MAD (160 atoms): 943 s on 16 vCPUs (AMD EPYC).", "r²SCAN relaxation in our DFT code (160 atoms): 230 s on 16 vCPUs (AMD EPYC).", "r²SCAN single point in our DFT code (160 atoms): 864 s on 16 vCPUs (AMD EPYC)."]}